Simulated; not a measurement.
{"formula": "Ga4Sb3As", "space_group": "P-43m", "property": "self-trapping of a carrier as a small polaron", "of": {"carrier": "electron"}, "method": {"name": "r²SCAN+rVV10 supercell at one k-point, searched from several distortions in PBEsol, with the carrier's self-interaction avoided by taking its energy from an orbital of the distorted, neutral cell and its forces from a run with a twentieth of it", "program": "VASP 6.6.1, with our DFT code for the permittivities", "known_error": "In 34 cases in oxides and halides, of which only three were free holes, it agreed with measurement on whether a carrier traps itself."}, "notes": ["A starting distortion around a single atom was calculated for Ga, and for no other element.", "The values leave out spin–orbit coupling.", "The remaining notes are on the crystal's structure and ground state.", "With spin–orbit coupling a gap in r²SCAN+rVV10 is usually too narrow, so it needn't be nearer the real one than the gap without."], "caution": "The crystal's structure or ground state is in some doubt; see the notes after the results.", "structure": {"cell": {"a": 5.993}, "sites": [["Ga", "4e", 0.241, 0.241, 0.241], ["Sb", "3c", 0, 0.5, 0.5], ["As", "1a", 0, 0, 0]], "relaxed_in": "r²SCAN+rVV10", "starting_structure": "an ordered model of a disordered alloy, made by putting other elements into a structure from the Materials Project or the Crystallography Open Database and relaxing it with the learned potential PET-OMat"}, "values": {"trapping_energy_eV": 0.0}, "ground_state": {"method": "r²SCAN+rVV10", "program": "our DFT code", "energy_above_hull_meV_per_atom": 24, "magnetic_order": "none"}, "notes_on_the_results": {"notes": ["The supercell has 48 atoms, and its images lie 10.4 Å apart. In that cell, at one mean-value k-point, away from Γ, VASP relaxed two starting distortions with PBEsol, in which none bound the electron, and then the likeliest of them with r²SCAN+rVV10. In r²SCAN+rVV10, at that k-point, the undistorted cell's lowest empty orbital is 56% on Ga, 29% on As and 15% on Sb, counting only what lies within spheres about the atoms, which would miss much of it if it is s-like.", "No self-trapped electron was found. From the likeliest starting structure it spread too far to count as localised in both functionals, even when the forces that it exerts on the atoms were artificially increased. So the trapping energy is given as 0. A large polaron, wider than the cell, isn't ruled out.", "The remaining notes are on the crystal's structure and ground state.", "In r²SCAN+rVV10, a gap as narrow as this crystal's is often half the real one, or less."]}, "run_times": {"this_property": ["Our DFT code, r²SCAN single point, 2 runs (8 atoms): 6 s (54 k-points) and 9 s (256 k-points) on 4 vCPUs (AMD EPYC).", "Our DFT code, r²SCAN single point with band energies, 3 runs (8 atoms, 108 k-points): from 7 s (bands at 3 k-points) to 15 s (bands at 51 k-points) on 4 vCPUs (AMD EPYC), summing to 31 s.", "Our DFT code, r²SCAN DFPT permittivity and Born charges with their ground state (8 atoms, 54 k-points): 1.9 min on 4 vCPUs (AMD EPYC).", "Our DFT code, r²SCAN DFPT Γ-point phonons with their ground state (8 atoms, 54 k-points): 10 min on 4 vCPUs (AMD EPYC)."]}}